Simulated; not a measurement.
{"material": "amorphous Ni₄₀Pd₄₀P₂₀", "nominal_atomic_percent": {"Ni": 40.0, "P": 20.0, "Pd": 40.0}, "how_its_cells_were_made": "The learned potential PET-MAD-S 1.6 cooled 6 melts of about 100 atoms (starting temperature 1600 to 1800 K) at 17 to 19 K/ps, with its pressure corrected to DFT's, to 45% of their starting temperature, and then to 300 K in a few ps. VASP, in r²SCAN at one k-point, without spin, then relaxed each glass's atoms and volume at 0 K. So fast a quench leaves more disorder than a real glass has, and the composition may really crystallise or unmix.", "cell": "Number 5 of 6. One cell's values scatter about the glass's.", "atoms_in_the_cell": {"Ni": 40, "P": 20, "Pd": 40}, "structure": {"method": "A learned potential's quench, relaxed in r²SCAN by VASP.", "cubic_cell_side_angstrom": 10.891, "positions_angstrom": {"Ni": [[3.93, 7.0, 3.47], [8.11, 1.52, 7.57], [1.25, 7.02, 4.14], [3.4, 6.89, 0.58], [9.16, 10.47, 1.91], [2.2, 7.96, 8.2], [6.87, 2.92, 9.61], [4.56, 8.81, 1.92], [5.93, 5.49, 10.45], [4.92, 3.13, 6.09], [9.74, 10.74, 8.4], [0.1, 1.06, 3.33], [2.48, 9.03, 3.22], [3.81, 6.24, 9.04], [0.78, 1.49, 5.66], [2.27, 2.25, 3.78], [3.27, 9.93, 0.25], [10.77, 7.56, 9.24], [6.46, 1.54, 1.03], [9.27, 5.94, 8.07], [0.87, 7.77, 0.53], [3.99, 2.94, 2.08], [4.05, 1.46, 0.17], [8.97, 8.55, 7.86], [3.15, 0.37, 2.4], [10.08, 3.23, 0.67], [7.22, 9.28, 5.28], [9.8, 9.4, 10.5], [1.29, 0.23, 7.73], [6.14, 6.48, 8.06], [6.53, 9.02, 7.85], [4.87, 5.28, 1.86], [5.39, 7.69, 5.92], [8.43, 4.46, 4.09], [5.2, 4.25, 8.4], [7.36, 5.89, 2.06], [3.18, 4.57, 7.15], [0.02, 6.12, 2.14], [7.75, 4.01, 0.58], [1.25, 9.62, 9.74]], "P": [[5.71, 7.12, 1.09], [6.03, 2.26, 7.72], [7.77, 5.02, 9.36], [2.07, 7.17, 2.23], [5.07, 5.39, 6.46], [5.57, 3.46, 0.6], [8.11, 10.35, 6.86], [1.81, 6.56, 9.9], [9.23, 4.72, 2.09], [10.39, 1.22, 1.25], [9.51, 5.4, 5.87], [8.56, 9.16, 3.56], [7.9, 9.77, 9.51], [0.32, 9.14, 7.77], [2.52, 3.04, 5.78], [1.79, 0.03, 4.16], [5.04, 10.87, 1.46], [4.4, 7.96, 7.8], [10.37, 1.69, 7.5], [2.56, 0.5, 9.74]], "Pd": [[8.64, 2.09, 2.61], [1.33, 2.95, 7.9], [10.83, 9.29, 3.87], [3.8, 2.05, 8.48], [6.95, 9.63, 0.75], [6.14, 5.58, 4.49], [3.23, 0.82, 5.95], [6.55, 7.95, 3.26], [7.19, 2.31, 5.06], [4.84, 1.55, 3.97], [9.07, 0.31, 4.92], [8.57, 1.05, 10.55], [10.79, 7.39, 6.28], [7.47, 4.26, 7.05], [0.97, 4.84, 5.42], [7.75, 7.46, 9.96], [1.68, 2.23, 1.25], [3.79, 10.12, 8.14], [1.88, 9.28, 5.88], [6.37, 3.49, 2.85], [0.05, 3.62, 3.2], [6.83, 10.89, 3.2], [9.57, 3.39, 8.99], [3.66, 4.45, 4.24], [4.59, 9.62, 4.51], [1.08, 4.4, 10.4], [3.01, 6.78, 5.95], [3.65, 4.09, 10.49], [0.98, 5.58, 8.0], [5.89, 0.32, 6.46], [2.23, 4.87, 2.01], [5.09, 8.37, 10.04], [6.05, 0.39, 9.39], [9.65, 5.75, 10.76], [7.83, 7.02, 6.21], [0.88, 10.24, 1.34], [9.32, 6.89, 3.97], [0.39, 1.32, 9.95], [9.71, 3.05, 5.76], [9.11, 7.93, 1.53]]}}, "density": {"method": "The volume that VASP's r²SCAN gave after the learned potential's quench.", "known_error": "Against 31 measured amorphous metals it was 3% high on average, and its root-mean-square error in a change was 9%.", "g_per_cm3": 9.29}, "resistivity": {"method": "Calculated by the Kubo–Greenwood formula, in r²SCAN without spin, by our plane-wave PAW DFT code, at 500 eV on a shifted 3×3×3 mesh. The formula's delta function is broadened to a half-width of 0.1 eV at 1/e of its height. The conductivity is averaged over the axes. The structure is VASP's relaxed one, with no thermal motion, so the temperature enters only by the Fermi function. Spin–orbit coupling, localisation beyond the cell, and a real sample's impurities, voids and surfaces are left out.", "known_error": "It narrowly missed our bar on 93 measured amorphous metals with under 40% of Mn, Fe and Co. It was about 10% low on average, and the root-mean-square error of the logarithm was 26% (32% among films), against 53% for one constant. By a split made afterwards, the 71 that are based on transition metals give 21% against 28%, with 83% of clearly different pairs in the right order, where our bar is 85%. All ten that measure over 300 µΩ cm came out at 0.4 to 0.7 of that. Only one of the 93 held nitrogen, and none was a boride or phosphide of an early transition metal.", "cautions": ["Some of these results are doubtful; see the notes after them."], "at_300_k_microohm_cm": 122.0, "at_other_broadenings_microohm_cm": {"0.05 eV": 132.0, "0.2 eV": 125.0, "0.4 eV": 136.0}, "notes_on_the_results": {"cautions": ["In this cell, the program found no broadening at which the conductivity is level at 300 K.", "Among the checked alloys that were calculated at 100 to 200 µΩ cm, one constant did as well as this method (22%), so a small difference from another such alloy may not be real."]}}, "density_of_states": {"method": "Our sums over the same levels, in r²SCAN without spin, by our plane-wave PAW DFT code, each broadened by exp(−x²/s²) with s = 0.15 eV, and counting both spins.", "known_error": "It wasn't checked against measurements. A measured Sommerfeld coefficient is larger than the bare one, by the electrons' coupling to vibrations and spins.", "at_the_fermi_level_per_ev_and_atom": 0.61}, "run_times": ["r²SCAN ground state and Kubo–Greenwood sums in our DFT code (100 atoms): 208 s on 16 vCPUs (AMD EPYC)."]}